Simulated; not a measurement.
{"formula": "CePdGeH", "space_group": "P4/nmm", "property": "orbital make-up of the electronic states", "method": {"name": "r²SCAN, with Löwdin's projections of the states", "program": "our DFT code", "known_error": "In our tests on 61 crystals, our DFT code and VASP agreed within 0.05 eV on a centre and 1 point on a share nine times in ten, but another choice of orbitals often changes a share by 10 to 60% of itself, and typically moves a centre by 0.1 eV, or by 0.3 for an early metal's d and 0.7 for a metal's p."}, "notes": ["Our DFT code projects the states on free atoms' orbitals, made orthogonal by Löwdin's method, and our own script averages over energy, so counts and shares are approximate.", "A shell's centre is the mean energy of the middle 80% of its filled states, over all its element's atoms, and its marks are the means around their 10% and 90% points. Its count includes its share of the bonds, so a formally empty shell has one too.", "Energies are from the Fermi level, and states are counted down to −12 eV, or −17 for Ce 5d, Ge 4s and Ge 4p. A shell may have gaps between its marks, so its centre is a mean and needn't be a level. Weight in a distant band can pull a mark far out, and the centre too.", "Densities of states are of both spins, and are converged to about 5%, except beside narrow peaks and in dips. Those at the Fermi level are averaged over about 0.1 eV, so beside a steep edge they take in its tail.", "The rest of the states lies in shells that aren't named, such as most elements' outer s, or in no orbital, as between the atoms. Most metals' empty p shells aren't projected on, so their neighbours' counts and shares take in part of that weight.", "The d shell of Ce is wide enough to take in part of the neighbours' states, so its weight in the filled states and at the Fermi level can be too high.", "These states are calculated without spin–orbit coupling, which would split Ce 4f.", "The remaining notes are on the crystal's structure and ground state.", "r²SCAN leaves the 4f electron of trivalent Ce at the Fermi level, which can make an insulator a metal. A partly filled 4f shell has several states in r²SCAN, and a calculation can end in one that is up to 0.1 eV per atom above the lowest.", "r²SCAN can give a metal moments that are too large, or that the real one lacks, and can choose the wrong order."], "caution": "The crystal's structure or ground state is in some doubt; see the notes after the results.", "structure": {"origin_choice": 2, "cell": {"a": 4.204, "c": 7.569}, "sites": [["Ce", "2c", 0.25, 0.25, 0.3393], ["Pd", "2a", 0.75, 0.25, 0], ["Ge", "2c", 0.25, 0.25, 0.8123], ["H", "2b", 0.75, 0.25, 0.5]], "relaxed_in": "r²SCAN", "starting_structure": "a calculated one, made by putting other elements into a structure from the Materials Project or the Crystallography Open Database and relaxing it with the learned potential PET-OMat"}, "values": {"filled_shells": {"Ce 5d": {"electrons_per_atom": 2.1, "centre_eV": -2.94, "lower_mark_eV": -6.5, "upper_mark_eV": -0.3}, "Ce 4f": {"electrons_per_atom": 1.1, "centre_eV": -0.4, "lower_mark_eV": -2.2, "upper_mark_eV": -0.1}, "Pd 4d": {"electrons_per_atom": 9.2, "centre_eV": -3.51, "lower_mark_eV": -5.0, "upper_mark_eV": -1.8}, "Ge 4s": {"electrons_per_atom": 1.4, "centre_eV": -8.76, "lower_mark_eV": -9.6, "upper_mark_eV": -3.9}, "Ge 4p": {"electrons_per_atom": 2.8, "centre_eV": -2.76, "lower_mark_eV": -5.1, "upper_mark_eV": -0.4}, "H 1s": {"electrons_per_atom": 1.1, "centre_eV": -4.35, "lower_mark_eV": -5.4, "upper_mark_eV": -2.8}}, "states_at_the_fermi_level_per_eV_per_atom": 0.61, "mean_states_per_eV_per_atom_in_ranges_from_the_fermi_level": {"−1.5 to 0 eV": 0.55, "−0.3 to 0 eV": 0.99, "0 to 0.3 eV": 0.64, "0 to 1.5 eV": 1.46}, "shares_at_the_fermi_level_percent": {"Ce 4f": 35, "Ce 5d": 23, "Ge 4p": 20, "Pd 4d": 17, "Ge 4s": 1, "H 1s": 1, "the rest": 3}, "states_at_the_fermi_level_per_eV_per_atom_of_its_element": {"Ce 5d": 0.56, "Ce 4f": 0.84, "Pd 4d": 0.41, "Ge 4s": 0.025, "Ge 4p": 0.49, "H 1s": 0.018}}, "ground_state": {"method": "r²SCAN", "program": "our DFT code", "energy_above_hull_meV_per_atom": 8, "magnetic_order": "antiferromagnetic", "kind_of_order_is_decided_in_this_method": false}, "notes_on_the_results": {"notes": ["Within 1.5 eV of the Fermi level the density of states, per eV and atom and averaged over about 0.1 eV, is highest (3.90) at the upper end of that range. Within 1.5 eV of the Fermi level it is lowest (0.19) at the lower end of that range.", "The remaining notes are on the crystal's structure and ground state.", "The magnetic order is undecided, since the lowest states are too close to rank with confidence.", "A distortion to a lower symmetry strains the crystal by up to 0.3%, which is averaged out in the structure that is given."]}, "run_times": {"this_property": ["Our DFT code, r²SCAN single point with density of states (16 atoms, 225 k-points, 1,152-point k-mesh for the density of states, spin-polarised): 9.8 min on 16 vCPUs (Intel Xeon)."]}}